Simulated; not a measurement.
{"step": "AlH(CH3)2* → Al(CH3)2* + H*", "covered_by": "(Cp)*, 7 in the cell, or 3.8 a nm²", "abbreviations": {"Cp": "cyclopentadienyl, C5H5"}, "face": "θ-CuAl₂(001)", "about": "Part of a network of reactions for the thermal atomic layer deposition of CuAl2 on itself. The slab was cut from the crystal at rev-vdW-DF2's lattice (a = 6.044, c = 4.870 Å), and is 7.1 Å thick, with its lowest 55% of atoms held and Al outermost. In rev-vdW-DF2 it had the lowest surface energy of 29 endings of 9 low-index faces that aren't polar, each in its smallest cell, at chemical potentials midway between those of the film's equilibria with its two neighbouring solids. In rev-vdW-DF2's tests of this slab with Cl, CO and an adatom, a finer k-mesh than the energies' moved an energy of adsorption by up to 0.07 eV (5.8%), a wider cell (where the site was the same) by 0.02 eV (1.8%), and more held layers by 0.10 eV (8.0%), where the percentages are of those energies' mean size. The film is taken to be this form of the crystal, though it may grow in another, or be amorphous.", "method": "Plane-wave PAW DFT in our DFT code. rev-vdW-DF2 made the structures and vibrations, from starts that learned potentials proposed, and r²SCAN+rVV10, optB88-vdW and RPBE are single points on those structures. optB88-vdW is close kin to rev-vdW-DF2, so their agreement shows little. RPBE has no dispersion, so it binds large fragments too weakly, to the slab and to each other. A star marks what is adsorbed. Energies are electronic, with no zero-point energy unless they say so. PET-MAD ran with D3 dispersion. The slab is Al80Cu30, with its lowest 60 atoms held, in a cell of 1.83 nm² by 27.5 Å, with a dipole correction. Its k-mesh is 2×2 shifted for structures and 3×3 for energies, which are extrapolated from a Gaussian smearing of 0.2 eV. Each energy had a search for lower electronic states. rev-vdW-DF2's also tested for a magnet, and the other methods have spin only where it found one. In a bond or a structure the slab's atoms are marked (s) and the layer's (l), and z is from the slab's highest atom under the layer alone. Atoms count as bonded within 1.22 times the sum of their covalent radii plus 0.1 Å, and hollows of different stacking aren't told apart. Wavenumbers are with the slab held still, so by the reduced mass the stretch of a bond to one of its atoms is too low, by up to about half where that atom is much the lighter. The layer is held still too, so the stretch of a heavy atom's bond to one of its light atoms can be several times too low. The layer's copies are spectators, and whatever the equation names is added to them. Every structure has that same count, which stay whole on the slab but are arranged anew, and its energy is taken against the layer alone, as its own search arranged it, which needn't be the lowest way. What is added can squeeze the spectators into the rest of a small cell, which can cost more than on a wide face at this coverage. Only a metal atom that is added, bare or in a complex, may bond to spectators, and not if one of its ligands is their like. Any other bond to one counts as another species, and so as another step. Whether such a layer would form, or last at a process's temperature, isn't tested here. Each reactant and product is at its lowest found, in a cell of its own with the whole layer. But AlH(CH3)2* was sought by landing the free molecule, so a lower form may lie behind a barrier. A path may pass through such a form, and the values still count from the given one.", "the_layer_alone_in_rev-vdW-DF2": {"copies_by_their_bonds": {"C to 1 Al (×3)": 3, "C to 1 Al (×2)": 2, "C to 1 Al": 2}, "it_rebuilds_the_face": "It moves atoms of the slab by up to about 0.9 Å."}, "search": "The learned potential PET-MAD began 18 scans and 40 guesses with the bonds half made, tried tops in 96 further arrangements of the spectators, and refined the lowest.", "known_errors": ["Against 15 barriers of small molecules on Ru, Rh, Ir and NiAl, derived from measurements (three are those of functionals that match molecular beams, one of them RPBE), the mean absolute error was 0.41 eV (46% of the mean size) in rev-vdW-DF2, 0.50 (55%) in r²SCAN+rVV10, 0.35 (39%) in optB88-vdW and 0.16 (18%) in RPBE. On average rev-vdW-DF2 put the 7 from the gas 0.56 eV (77%) too low, the 5 splittings on the surface 0.29 eV (31%) too low and the 3 recombinations 0.28 eV (22%) too high. In rev-vdW-DF2, 29 differences between them of over 0.2 eV (0.87 on average) were 58% off, and 86% had the right sign. So rev-vdW-DF2 missed our pass mark (0.2 eV and 25%, with differences under 50% off and 85% right in sign). RPBE met it. Trends between faces are barely tested. No measured case had a halogen, a precursor or a large ligand, or was on Mo or a silicide.", "In all 26 whole reactions that were checked against tabulated enthalpies (of metal halides, carbonyls and RuO₄), all four methods put the way from the gaseous precursor to the film too far uphill, by a mean 1.6 to 1.9 eV a molecule (47% to 57% of the mean size). Their spread doesn't show this error, and how it's shared among the steps is unknown.", "That check is of clean faces. Among spectators only two values were checked, water's binding among O on Ru and CO's barrier to burning among O on Rh (with 0.44 of a layer, against the measured 0.5), and the mean absolute error was 0.18 eV (20% of the mean size) in rev-vdW-DF2, 0.33 (37%) in r²SCAN+rVV10, 0.18 (21%) in optB88-vdW and 0.27 (30%) in RPBE. These are too few for a pass.", "A lower arrangement may exist. A fragment that is no step's reactant has seldom had such a start.", "Of 161 random states and tops on covered faces, a search twice as long from another seed found one lower by over 0.1 eV for 29 (18%), by 1.12 eV at most, and only a higher one for 25. It found one for 1 of the 2 that had none.", "In 14 random cases with no spin in the narrower cells, VASP's r²SCAN+rVV10 gave the saddles' heights over their two ends within 0.008 eV of this program's on average (1.0% of their mean size), and 0.04 eV at worst."], "outcome": "Its barrier is unknown, which doesn't show that the step is slow. At the top that was found, a spectator had reacted or been pushed off, or an atom of the slab had left its site. That may mean that the layer leaves it no room or reacts with it, or only that the search failed.", "reaction_energy_eV": {"covered": {"rev-vdW-DF2": 0.25, "r²SCAN+rVV10": 0.45, "optB88-vdW": 0.3, "RPBE": 0.73, "range": "0.48 eV, 111% of their mean size (0.20 eV without RPBE)", "signs": "agree"}, "clean": {"rev-vdW-DF2": 0.43, "r²SCAN+rVV10": 0.43, "optB88-vdW": 0.48, "RPBE": 0.51}}, "notes": ["AlH(CH3)2* is bound differently on the clean face (Al to 3 Al; H to 1 Al), so the two faces' values are of unlike states."], "doubts": ["Some of these results are doubtful; see the notes after them."], "notes_on_the_results": {"doubts": ["AlH(CH3)2*, with the layer, moves an atom of the slab by about 0.88 Å, so it doesn't simply lie on the face as that was cut.", "In rev-vdW-DF2 1 of 5 starts of AlH(CH3)2* didn't stay as they were. The lowest of those moved an atom of the surface by 1.9 Å, 0.55 eV above the given state.", "Al(CH3)2*, with the layer, moves an atom of the slab by about 0.77 Å, so it doesn't simply lie on the face as that was cut.", "In rev-vdW-DF2 3 of 4 starts of Al(CH3)2* didn't stay as they were. The lowest of those bonded to a spectator, or changed or pushed off one, 1.03 eV below the given state, which may be short-lived.", "H*, with the layer, moves an atom of the slab by about 0.86 Å, so it doesn't simply lie on the face as that was cut."]}, "run_times": ["a search for a fragment's layers with the learned potential PET-MAD (260 atoms): 10,960 s on 16 vCPUs (AMD EPYC).", "anneals by molecular dynamics, and relaxations with a learned potential, and not DFT (180 atoms): 95 s on one shared H100.", "relaxations with a learned potential, and not DFT (180 atoms): 2 s on one shared H100.", "rev-vdW-DF2 relaxation of a slab in our DFT code, 4 runs (180 atoms): 311 to 706 s each on 16 vCPUs (AMD EPYC).", "rev-vdW-DF2 single point on a slab in our DFT code, with a search for lower electronic states, 4 runs (180 to 190 atoms): 63 to 484 s each on 16 vCPUs (AMD EPYC).", "a search for a fragment's poses with the learned potential PET-MAD (120 atoms): 1,030 s on 16 vCPUs (AMD EPYC).", "a search for a step's saddles with the learned potential PET-MAD, 2 runs (120 to 190 atoms): 3,913 to 6,466 s each on 16 vCPUs (Intel Xeon).", "a search for a fragment's poses among spectators with the learned potential PET-MAD (190 atoms): 6,928 s on 16 vCPUs (Intel Xeon).", "rev-vdW-DF2 search for a saddle and its ends in our DFT code, with the learned potential PET-MAD choosing the steps (190 atoms): 4,141 s on 16 vCPUs (Intel Xeon).", "r²SCAN+rVV10 single point on a slab in our DFT code, with a search for lower electronic states, 2 runs (180 to 190 atoms): 354 to 510 s each on 16 vCPUs (AMD EPYC, Intel Xeon).", "optB88-vdW single point on a slab in our DFT code, with a search for lower electronic states, 2 runs (180 to 190 atoms): 135 to 204 s each on 16 vCPUs (AMD EPYC, Intel Xeon).", "RPBE single point on a slab in our DFT code, with a search for lower electronic states, 2 runs (180 to 190 atoms): 119 to 168 s each on 16 vCPUs (AMD EPYC).", "rev-vdW-DF2 force constants of an adsorbate by finite differences in our DFT code, 2 runs (190 atoms): 919 to 1,284 s each on 16 vCPUs (AMD EPYC, Intel Xeon)."]}